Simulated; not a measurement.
{"formula": "Y2NCl3", "space_group": "Pbcn", "property": "orbital make-up of the electronic states", "method": {"name": "r²SCAN, with Löwdin's projections of the states", "program": "our DFT code", "known_error": "In our tests on 61 crystals, our DFT code and VASP agreed within 0.05 eV on a centre and 1 point on a share nine times in ten, but another choice of orbitals often changes a share by 10 to 60% of itself, and typically moves a centre by 0.1 eV, or by 0.3 for an early metal's d and 0.7 for a metal's p."}, "notes": ["Our DFT code projects the states on free atoms' orbitals, made orthogonal by Löwdin's method, and our own script averages over energy, so counts and shares are approximate.", "A shell's centre is the mean energy of the middle 80% of its filled states, over all its element's atoms, and its marks are the means around their 10% and 90% points. Its count includes its share of the bonds, so a formally empty shell has one too.", "What a shell has below the lowest energy that is counted, as in the 2s bands of N, O and F, is left out, so its count can be short.", "Energies are from the valence-band top, and states are counted down to −12 eV. A shell may have gaps between its marks, so its centre is a mean and needn't be a level. Weight in a distant band can pull a mark far out, and the centre too.", "The shares of the highest filled and the lowest empty state are means over any states that are degenerate with them. Those within 0.3 eV can differ, since a flatter band nearby can outweigh that state.", "The rest of the states lies in shells that aren't named, such as most elements' outer s, or in no orbital, as between the atoms. Most metals' empty p shells aren't projected on, so their neighbours' counts and shares take in part of that weight.", "The d shell of Y is wide enough to take in part of the neighbours' states, so its weight in the filled states can be too high.", "The remaining notes are on the crystal's structure and ground state.", "The gap of a halide in r²SCAN is typically 25 to 35% too narrow, by our tests."], "values": {"filled_shells": {"Y 4d": {"electrons_per_atom": 1.5, "centre_eV": -2.17, "lower_mark_eV": -7.9, "upper_mark_eV": -0.3}, "N 2p": {"electrons_per_atom": 4.1, "centre_eV": -0.55, "lower_mark_eV": -1.8, "upper_mark_eV": -0.1}, "Cl 3p": {"electrons_per_atom": 5.5, "centre_eV": -2.78, "lower_mark_eV": -3.9, "upper_mark_eV": -1.3}}, "shares_within_0.3_eV_of_the_valence_band_top_percent": {"N 2p": 64, "Y 4d": 17, "Cl 3p": 15, "the rest": 3}, "shares_within_0.3_eV_of_the_conduction_band_bottom_percent": {"Y 4d": 87, "Cl 3p": 3, "N 2p": 2, "the rest": 8}, "shares_of_the_highest_filled_state_percent": {"N 2p": 65, "Y 4d": 17, "Cl 3p": 15, "the rest": 3}, "shares_of_the_lowest_empty_state_percent": {"Y 4d": 92, "Cl 3p": 1, "the rest": 7}}, "structure": {"cell": {"a": 12.832, "b": 6.686, "c": 6.115}, "sites": [["Y", "8d", 0.0915, 0.1706, 0.0086], ["N", "4c", 0, 0.9869, 0.25], ["Cl", "4c", 0, 0.4922, 0.25], ["Cl", "8d", 0.2236, 0.1345, 0.3865]], "relaxed_in": "r²SCAN", "starting_structure": "a calculated one from the Materials Cloud three-dimensional crystals database, as copied in the data set Massive Atomic Diversity"}, "ground_state": {"method": "r²SCAN", "program": "our DFT code", "energy_above_hull_meV_per_atom": 0, "magnetic_order": "none"}, "run_times": {"this_property": ["Our DFT code, r²SCAN single point with density of states (24 atoms, 48 k-points, 405-point k-mesh for the density of states): 45 s on 16 vCPUs (AMD EPYC)."]}}